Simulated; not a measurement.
{"formula": "Sr8PtSi2O14", "space_group": "C2", "property": "Seebeck coefficient against doping and temperature", "of": {"carriers": "holes"}, "method": {"name": "Boltzmann equation at a constant relaxation time, on r²SCAN's bands with spin–orbit coupling", "program": "The DFT code and BoltzTraP2 26.3.1", "known_error": "In our only tests with gaps over 1 eV in r²SCAN, on three oxides and TiCoSb, whose gaps reach 2.2 eV, it fell short of all 14 measured coefficients, typically by a third. Our checks add no k-points between the lines that a note describes, so a value can occasionally be off by several times what they show, above all where many bands cross near an edge, as in a supercell."}, "notes": ["Each mass is that of one parabolic band with as many holes and the same conductivity or Seebeck coefficient.", "While one sign of carrier conducts, the coefficient depends on how the relaxation time changes with energy, and not on its length. The second set of values has scattering in proportion to the density of states, which in doped crystals missed measurements by more, nearly always falling short, and sometimes had the wrong sign.", "The highest power factor is sought among the dopings of 10¹⁷ to 10²¹ per cm³ that give the coefficient the carriers' own sign, and leave the Fermi level within 0.5 eV of the gap.", "Doping only moves the Fermi level in the static crystal's bands, which is crude at 10²¹ per cm³. Phonon drag and polarons are left out, and whether the crystal can be so doped or so heated isn't calculated.", "The remaining notes are on the crystal's structure and ground state.", "In our tests on compounds of Rh, Ir, Pd, Pt or Au with oxygen or a halogen, the gap in r²SCAN was typically 30 to 50% narrower than HSE06's, which may itself be too wide."], "caution": "Some of these results are doubtful; see the notes after them.", "structure": {"cell": {"a": 18.93, "b": 5.729, "c": 7.183, "beta": 110.54}, "sites": [["Sr", "4c", 0.0225, 0, 0.8007], ["Sr", "4c", 0.0924, 0.4808, 0.4596], ["Sr", "4c", 0.167, 0.5014, 0.9956], ["Sr", "4c", 0.1852, 0.9958, 0.292], ["Pt", "2a", 0, 0.5003, 0], ["Si", "4c", 0.1712, 0.9787, 0.7063], ["O", "4c", 0.0383, 0.5033, 0.7598], ["O", "4c", 0.0802, 0.261, 0.1414], ["O", "4c", 0.0799, 0.7381, 0.1406], ["O", "4c", 0.0874, 0.0205, 0.541], ["O", "4c", 0.1737, 0.0283, 0.9315], ["O", "4c", 0.1974, 0.7086, 0.6965], ["O", "4c", 0.2302, 0.1551, 0.6565]], "relaxed_in": "r²SCAN", "starting_structure": "a calculated one from the Materials Project"}, "values": {"net_doping_per_cm3": [1e+18, 1e+19, 1e+20, 1e+21], "seebeck_coefficient_microvolt_per_K": {"300 K": [728, 530, 330, 117], "600 K": [738, 539, 340, 126], "900 K": [742, 543, 344, 131]}, "seebeck_coefficient_with_scattering_by_density_of_states_microvolt_per_K": {"300 K": [744, 545, 345, 128], "600 K": [743, 544, 344, 129], "900 K": [744, 545, 345, 131]}, "seebeck_coefficient_by_axis_microvolt_per_K": {"best conducting": {"300 K": [728, 530, 330, 116], "600 K": [736, 538, 338, 124], "900 K": [740, 541, 342, 128]}, "second": {"300 K": [725, 526, 330, 157], "600 K": [778, 580, 381, 178], "900 K": [781, 582, 383, 174]}, "third": {"300 K": [839, 641, 444, 251], "600 K": [821, 622, 422, 206], "900 K": [800, 601, 401, 186]}}, "conductivity_over_relaxation_time_1e18_per_ohm_m_s": {"300 K": [0.0024, 0.024, 0.24, 2.2], "600 K": [0.0017, 0.017, 0.17, 1.4], "900 K": [0.0012, 0.012, 0.12, 1.0]}, "conductivity_over_relaxation_time_by_axis_1e18_per_ohm_m_s": {"best conducting": {"300 K": [0.0071, 0.071, 0.7, 6.3], "600 K": [0.0049, 0.049, 0.48, 4.1], "900 K": [0.0035, 0.035, 0.35, 2.9]}, "second": {"300 K": [0.0002, 0.0019, 0.019, 0.16], "600 K": [0.00017, 0.0017, 0.016, 0.16], "900 K": [0.00015, 0.0015, 0.014, 0.14]}, "third": {"300 K": [7.9e-06, 7.9e-05, 0.0008, 0.0099], "600 K": [1.3e-05, 0.00013, 0.0013, 0.014], "900 K": [1.3e-05, 0.00013, 0.0013, 0.013]}}, "fermi_level_below_the_valence_band_top_eV": {"300 K": [-0.18, -0.12, -0.06, 0.01], "600 K": [-0.39, -0.27, -0.15, -0.01], "900 K": [-0.61, -0.43, -0.25, -0.05]}, "conductivity_mass_in_electron_masses": {"300 K": [12, 12, 12, 13], "600 K": [17, 17, 17, 20], "900 K": [23, 23, 23, 28]}, "seebeck_mass_in_electron_masses": {"300 K": [6.2, 6.1, 6.0, 4.4], "600 K": [3.3, 3.3, 3.2, 2.4], "900 K": [2.3, 2.3, 2.2, 1.7]}, "highest_power_factor_over_relaxation_time_1e10_W_per_m_K2_s": {"300 K": 4.0, "600 K": 3.0, "900 K": 2.2}, "doping_at_that_power_factor_per_cm3": {"300 K": 4e+20, "600 K": 5e+20, "900 K": 5e+20}, "seebeck_coefficient_at_that_power_factor_microvolt_per_K": {"300 K": 196, "600 K": 202, "900 K": 206}, "gap_of_these_bands_eV": 2.62}, "ground_state": {"method": "r²SCAN", "program": "dft", "energy_above_hull_meV_per_atom": 3, "magnetic_order": "none"}, "notes_on_the_results": {"notes": ["The holes are so heavy that they may hop rather than move in bands, which the calculation assumes.", "The bands have a gap of 2.62 eV, against a gap of 2.72 eV without spin–orbit coupling.", "Within 0.3 eV of their top, the valence bands have maxima at the zone-boundary point k = (0.5, 0.5, −0.5) (one valley). Here k is in the reciprocal axes of the conventional cell. Valleys with a barrier of under 15 meV between them count as one. Where two bands cross, the interpolation can make the crossing look like a valley.", "The sums count the calculated bands' states within 1.2 eV of the band edges, with BoltzTraP2's limit on the Fermi function's argument (fd._FD_XMAX) set to 60. For the second set, our script finds the mean squared velocity at each energy in bins of 0.005 meV, on up to eight randomly shifted k-meshes.", "BoltzTraP2 interpolated the bands from 489 k-points that symmetry leaves distinct, and misses further points near the edges by about 1 meV. The crystal's lattice planes lie up to 8.9 Å apart, so each k-point near a band edge was put on a line of 16 across the zone, at right angles to those planes. As a check, the sums were repeated with lines of half as many, and with a Fourier series that is smoother from one line to the next, each time with other random shifts. That changes the given tables of Seebeck coefficients and conductivities by 3% or less, with a coefficient's size taken as at least 86 μV/K and at most 500.", "The values without an axis are for grains of all orientations side by side. In so low a symmetry the axes are the conductivity's principal ones, which are found anew at each doping and temperature. It can conduct under 5% as well along the second and along the third as it does at best, so the coefficient there is of little use."]}, "run_times": {"this_property": ["r²SCAN+SOC single point with band energies, 2 runs (25 atoms, 24 k-points): 61 s (bands at 39 k-points) and 2.2 min (bands at 100 k-points) on 16 vCPUs (AMD EPYC).", "r²SCAN+SOC single point with band energies, 2 runs (25 atoms, 24 k-points, bands at 198 k-points): 9.1 to 11 min each on 16 vCPUs (Intel Xeon).", "BoltzTraP2, band interpolation and Boltzmann transport, 3 runs (25 atoms, 16 bands): from 8 s (253 irreducible k-points) to 17 s (489 irreducible k-points) on 4 vCPUs (AMD EPYC), summing to 36 s.", "BoltzTraP2, band interpolation and search for valleys (25 atoms, 16 bands, 99 irreducible k-points): 2 s on 4 vCPUs (Intel Xeon).", "Together these used 6.3 vCPU-hours."]}}